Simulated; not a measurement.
{"formula": "Na3U4O12", "space_group": "R-3", "property": "orbital make-up of the electronic states", "method": {"name": "r²SCAN+U (U = 1 eV on uranium), with Löwdin's projections of the states", "program": "dft", "known_error": "We haven't tested it with a U on an f shell, and without a U another choice of orbitals often changes a share by 10 to 60% of itself, and typically moves a centre by 0.1 eV, or by 0.3 for an early metal's d and 0.7 for a metal's p."}, "notes": ["The DFT code projects the states on free atoms' orbitals, made orthogonal by Löwdin's method, and our own script averages over energy, so counts and shares are approximate.", "A shell's centre is the mean energy of the middle 80% of its filled states, over all its element's atoms, and its marks are the means around their 10% and 90% points. Its count includes its share of the bonds, so a formally empty shell has one too.", "What a shell has below the lowest energy that is counted, as in the 2s bands of N, O and F, is left out, so its count can be short.", "Energies are from the valence-band top, and states are counted down to −12 eV. A shell may have gaps between its marks, so its centre is a mean and needn't be a level. Weight in a distant band can pull a mark far out, and the centre too.", "The U lowers the filled states of the shell that it acts on and raises the empty ones, so these figures depend on its size.", "In reality the 5f states of U are much changed by spin–orbit coupling and by correlation, which are left out, so their figures are only a rough guide.", "The shares of the highest filled and the lowest empty state are means over any states that are degenerate with them. Those within 0.3 eV can differ, since a flatter band nearby can outweigh that state.", "Most metals' empty p shells aren't projected on, so their neighbours' counts and shares take in part of that weight.", "The d shell of U is wide enough to take in part of the neighbours' states, so its weight in the filled states can be too high.", "The remaining notes are on the crystal's structure and ground state.", "The ground state's moments on uranium are the spins alone, without the orbital moments that spin–orbit coupling brings. The real moments on uranium, and their order, may be quite different, or they may vanish.", "In our tests on UO₂, CeO₂ and CeF₃, the gap in r²SCAN+U was about 1 to 3 eV too narrow (against the measured gaps in Chen and Kaltsoyannis, J. Phys. Chem. C 126, 11426, 2022; Lukens et al., Chemical Science, 2023; and Itoh et al., Journal of Luminescence, 2009).", "With spin–orbit coupling a gap in r²SCAN+U is usually too narrow, so it needn't be nearer the real one than the gap without.", "r²SCAN+U can choose the wrong magnetic order, or give one to a crystal that really has none.", "With a U, an order of the f orbitals can distort a crystal far more than it really does."], "caution": "The crystal's structure or ground state is in some doubt; see the notes after the results.", "values": {"filled_shells": {"U 6d": {"electrons_per_atom": 1.6, "centre_eV": -3.9, "lower_mark_eV": -4.8, "upper_mark_eV": -2.5}, "U 5f": {"electrons_per_atom": 2.5, "centre_eV": -1.85, "lower_mark_eV": -3.6, "upper_mark_eV": 0.0}, "O 2p": {"electrons_per_atom": 4.6, "centre_eV": -2.85, "lower_mark_eV": -4.5, "upper_mark_eV": -1.5}}, "shares_within_0.3_eV_of_the_valence_band_top_percent": {"U 5f": 99}, "shares_within_0.3_eV_of_the_conduction_band_bottom_percent": {"U 5f": 99}, "shares_of_the_highest_filled_state_percent": {"U 5f": 99}, "shares_of_the_lowest_empty_state_percent": {"U 5f": 100}}, "structure": {"cell": {"a": 11.681, "c": 7.191}, "sites": [["Na", "9d", 0.5, 0, 0.5], ["U", "3a", 0, 0, 0], ["U", "9e", 0.5, 0, 0], ["O", "18f", 0.0306, 0.2682, 0.5598], ["O", "18f", 0.0354, 0.1629, 0.1604]], "relaxed_in": "r²SCAN+U (U = 1 eV on uranium)", "starting_structure": "a calculated one from the Alexandria database"}, "ground_state": {"method": "r²SCAN+U", "program": "dft", "energy_above_hull_meV_per_atom": 11, "magnetic_order": "antiferromagnetic"}, "notes_on_the_results": {"notes": ["The remaining notes are on the crystal's structure and ground state.", "The crystal's relaxation began in space group Im-3 with 19 atoms in the primitive cell, and didn't keep that symmetry.", "The electrons with a U may settle in several states, and this is the lowest that a search found in this cell.", "The ground state's band edges weren't searched for again with spin–orbit coupling, so its gap with that may be too wide."]}, "run_times": {"this_property": ["r²SCAN+U single point with density of states (38 atoms, 3×3×3 k-mesh, 7×7×7 k-mesh for the density of states, spin-polarised): 4.7 min on 16 vCPUs (AMD EPYC)."]}}